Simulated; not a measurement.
{"formula": "Na3ScNp2Se6", "space_group": "C2/m", "property": "electric field gradients and quadrupole couplings", "method": {"name": "r²SCAN+rVV10", "program": "dft", "known_error": "In our tests on 74 crystals, none a known magnet or with a U, 83 quadrupole couplings lay typically 10% from the measured ones, but small ones can be far off, and in four salts with nearly degenerate d orbitals Fe's Mössbauer splittings were mostly 1.6 to 3 times too large."}, "notes": ["The gradients are for atoms at rest. Vzz is the tensor's principal value of largest size. A coupling is the size of eQVzz/h, for the isotope's tabulated quadrupole moment Q (Stone, IAEA, INDC(NDS)-0833, 2021). A site's number counts its element's sites in the structure's order.", "Spin–orbit coupling is left out, which can move the gradients at and beside Np. In our tests it moved some heavy elements' by next to nothing, and Bi's in Bi₂Se₃ by over half.", "The gradients are those of the magnetic state, whose order, uneven filling of the orbitals or slight distortion can give a site a gradient or an asymmetry that the structure's symmetry forbids. Where it makes a site's atoms differ, the largest is given. An NQR line leaves out the hyperfine field of that order, which would split it.", "The remaining notes are on the crystal's structure and ground state.", "A partly filled 5f shell has several states in r²SCAN, and a calculation can end in one that is up to 0.1 eV per atom above the lowest, with another gap and another ranking of the magnetic orders.", "The ground state's moments on neptunium are the spins alone, without the orbital moments that spin–orbit coupling brings. The real moments on neptunium, and their order, may be quite different, or they may vanish.", "r²SCAN puts the filled 5f levels of neptunium too high and the empty ones too low, so the real gap may be much wider than r²SCAN's.", "With spin–orbit coupling a gap in r²SCAN+rVV10 is usually too narrow, so it needn't be nearer the real one than the gap without.", "r²SCAN+rVV10 can choose the wrong magnetic order, or give one to a crystal that really has none."], "caution": "The crystal's structure or ground state is in some doubt; see the notes after the results.", "values": {"sites": {"Na1": {"Vzz_1e21_V_per_m2": 0.48, "asymmetry": 0.5, "Vzz_axis": "towards a neighbouring Se", "isotope": "23Na", "quadrupole_coupling_size_MHz": 1.21, "highest_NQR_line_MHz": 0.629}, "Na2": {"Vzz_1e21_V_per_m2": -0.25, "asymmetry": 0.03, "Vzz_axis": "at 14° to its shortest bond (to Se)", "isotope": "23Na", "quadrupole_coupling_size_MHz": 0.636, "highest_NQR_line_MHz": 0.318}, "Sc": {"Vzz_1e21_V_per_m2": -0.27, "asymmetry": 0.49, "isotope": "45Sc", "quadrupole_coupling_size_MHz": 1.42, "highest_NQR_line_MHz": 0.296}, "Np": {"Vzz_1e21_V_per_m2": null}, "Se1": {"Vzz_1e21_V_per_m2": 3.89, "asymmetry": 0.25}, "Se2": {"Vzz_1e21_V_per_m2": 3.89, "asymmetry": 0.31}}}, "structure": {"cell": {"a": 7.164, "b": 12.412, "c": 7.237, "beta": 109.36}, "sites": [["Na", "2a", 0, 0, 0], ["Na", "4g", 0, 0.3307, 0], ["Sc", "2d", 0, 0.5, 0.5], ["Np", "4h", 0, 0.1663, 0.5], ["Se", "4i", 0.2627, 0, 0.731], ["Se", "8j", 0.2351, 0.3423, 0.7323]], "relaxed_in": "r²SCAN+rVV10", "starting_structure": "a calculated one from the Alexandria database"}, "ground_state": {"method": "r²SCAN+rVV10", "program": "dft", "energy_above_hull_meV_per_atom": 14, "magnetic_order": "ferromagnetic"}, "notes_on_the_results": {"notes": ["In 10²¹ V/m², Vzz comes out as +12.5 (asymmetry 0.05) at Np. That isn't given as a value, since the f shell may be partly filled, and this calculation can't be relied on for which of its orbitals are filled.", "The remaining notes are on the crystal's structure and ground state.", "The gap depends on the magnetic order: on the k-points of the final runs in r²SCAN+rVV10, an order with opposed spins at +1.6 meV per Np has a gap about 0.4 eV wider than the given order's."]}, "run_times": {"this_property": ["r²SCAN+rVV10 single point with electric field gradients (12 atoms, 180 k-points, spin-polarised): 26 s on 16 vCPUs (AMD EPYC)."]}}